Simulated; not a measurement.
{"formula": "La2ScSi2", "space_group": "P4/mbm", "property": "Bader charges", "method": {"name": "r²SCAN, with Bader's analysis of the density", "program": "our DFT code", "known_error": "In our tests on over 100 crystals, our DFT code's and VASP's mean charges of an element differed by 0.01 e in the median, and by about 0.3 e at most, in perchlorates, where our DFT code's match a calculation with all the electrons."}, "notes": ["A Bader charge is not an oxidation state: in a salt it's usually smaller, and in an alloy it also counts how the atoms share the space.", "Our own script averages the atoms' charges, and gives any maximum of the density on a bond between two like atoms of a non-metal or metalloid to those atoms.", "Electrons between the atoms, as in an electride, count as an atom's unless the density has a maximum there."], "caution": "The crystal's structure or ground state is in some doubt; see the notes after the results.", "structure": {"cell": {"a": 7.491, "c": 4.561}, "sites": [["La", "4g", 0.1776, 0.6776, 0], ["Sc", "2b", 0, 0, 0.5], ["Si", "4h", 0.3833, 0.8833, 0.5]], "relaxed_in": "r²SCAN", "starting_structure": "a calculated one from the Materials Project"}, "values": {"mean_charges_e": {"La": 1.2, "Sc": 0.91, "Si": -1.66}, "mean_basin_volumes_Å3": {"La": 24.8, "Sc": 19.8, "Si": 29.3}}, "ground_state": {"method": "r²SCAN", "program": "our DFT code", "energy_above_hull_meV_per_atom": 15, "magnetic_order": "ferromagnetic", "kind_of_order_is_decided_in_this_method": false}, "notes_on_the_results": {"notes": ["The remaining notes are on the crystal's structure and ground state.", "The magnetic order is undecided, since the lowest states are too close to rank with confidence. DFT often gives a metal weak moments that the real one lacks, so this one's may not be real."]}, "run_times": {"this_property": ["Our DFT code, r²SCAN single point with Bader charges (10 atoms, 350 k-points, spin-polarised): 25 s on 16 vCPUs (AMD EPYC)."]}}